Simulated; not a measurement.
{"material": "amorphous SiO₂/largely crystalline HfO₂ with an oxide layer of 50% In and 50% U", "family": "dipole layers between amorphous silica and largely crystalline hafnia", "design": {"dopant": "U", "codopant": "In", "share": 50}, "added_cations_1e14_per_cm2": {"In": 3.63, "U": 3.63}, "method": "Learned potentials made this structure. NEP89 quenched the two films, and PET-MAD relaxed them, and then, with every mass set to 25 u, melted the middle of the stack at 5000 K, held it at 3200 K for 4.5 ps, cooled it to 1400 K in 9 ps and then to 100 K, and relaxed it. r²SCAN at 500 eV (PAW, Γ point, dipole correction) then relaxed it for up to 12 steps, towards 0.12 eV/Å. Atoms tagged 0 stayed where the potentials put them, and those tagged 2 moved as one body. The undoped stacks' and crystalline oxides' values were calculated beforehand in the DFT code, with the same PAW files. A threshold shift is the vacuum step of a blank, which is the same stack with a layer of HfO₂, less this stack's.", "check_against_measurements": "This method missed its check: for six elements, differences between mean shifts were 0.32 V off, where 0.25 was allowed and predicting no change gives 0.44. That supports a large change's direction, and not its size. The other quantities are unchecked. No measured shift was compared for In. No measured shift was compared for U.", "limits": "There is no silicon channel, gate metal or fixed charge, and the layer was put at the interface by hand. The potentials have no explicit long-range electrostatics. PET-MAD's energies favour large dipoles more than r²SCAN's do, so it probably exaggerates differences between layers. The slab's free faces can set its gap. The melt's height is fixed by an assumed volume for each oxide, which the added thickness mostly repeats.", "note": "This is one small glass. Its step scatters from glass to glass by 0.6 to 1.2 V, depending on the layer, so only the mean of many is a prediction. A state's shares are as the DFT code divides it among the atoms, and another division would give other shares.", "zero_of_the_shifts": "The blank only adds HfO₂ to HfO₂, which should shift nothing, yet its vacuum step lies 0.26 ± 0.05 V from that of the stack with no layer, for an unknown cause. So the zero of these shifts is unsure by about that much, and those from the blank were mostly more negative than the measured ones. This layer's mean shift is negative from the blank and positive from the stack with no layer, so the calculation doesn't show which way it moves a threshold.", "threshold_shift_of_all_cells_V": {"mean": -0.14, "standard_error": 0.062, "cells": 125, "mean_from_the_stack_with_no_layer": 0.115}, "r2SCAN": {"vacuum_step_hafnia_less_silica_eV": -2.157, "slab_gap_eV": 1.558, "highest_filled_state_shares": {"Si": 0.03, "O": 0.95, "Hf": 0.0, "U": 0.01, "In": 0.01}, "lowest_empty_state_shares": {"Si": 0.0, "O": 0.08, "Hf": 0.0, "U": 0.92, "In": 0.0}, "threshold_shift_V": 0.463, "largest_force_left_eV_per_angstrom": 0.099, "dopants": {"In": {"effective_coordination_number": 4.9, "oxygen_bond_angstrom": 2.122, "share_of_its_oxygens_on_Si": 0.37, "share_of_its_oxygens_on_Hf": 0.53}, "U": {"effective_coordination_number": 3.85, "oxygen_bond_angstrom": 1.962, "share_of_its_oxygens_on_Si": 0.12, "share_of_its_oxygens_on_Hf": 0.41}}, "Si_O_Si_bridges": 43, "oxygens_on_one_Si": 10, "O_O_bonds": 0}, "structure_from_the_learned_potentials": {"cell_angstrom": [10.5, 10.5, 30.0], "elements": "Si O O O O O Si O O O O O Si Si O Si O O O Si O O O Si O Si Si Si O O Si Si O Si Si Si O O O Si Si O Si O O Si O O O O O Si O Si O O O O Si O Si O Si O O O O O O O O O O O O O O O Hf Hf O O O O O Hf Hf Hf Hf O O O O O O O Hf O Hf Hf O Hf O Hf Hf O O O O O Hf O O O O O O Hf O O O Hf O O Hf Hf O Hf O O Hf O Hf Hf O Hf O O O O O O Hf Hf O O O O U O O O O O U O In U In U In In O O O O O O O O", "tags": "11011111001111111000010010000111011000100000100000101010101000101110011111122212122121211121221121222221222111211212211212111112221221221112221111111111111111111111111111", "positions_angstrom": [[9.841, 2.435, 11.624], [1.958, 5.641, 12.698], [5.498, 1.942, 7.826], [5.342, 8.228, 11.99], [8.248, 2.682, 11.411], [5.764, 6.202, 10.335], [2.368, 6.591, 9.46], [2.482, 9.618, 14.395], [8.62, 5.064, 6.726], [3.021, 6.167, 8.032], [4.448, 1.153, 12.377], [5.617, 3.162, 11.091], [5.055, 7.656, 10.494], [6.94, 3.472, 11.973], [9.294, 3.053, 15.072], [6.956, 8.324, 12.5], [1.796, 6.883, 15.119], [2.45, 4.68, 5.823], [6.457, 4.384, 8.055], [3.416, 8.642, 6.287], [3.221, 0.674, 7.466], [8.182, 5.817, 9.334], [1.993, 8.897, 7.083], [6.089, 3.212, 7.004], [9.232, 8.951, 21.11], [8.752, 9.887, 7.348], [2.376, 6.126, 6.517], [6.188, 8.374, 7.838], [5.011, 3.895, 6.0], [3.8, 1.626, 9.925], [1.807, 4.431, 11.594], [4.218, 2.329, 11.338], [9.232, 0.253, 6.049], [7.357, 6.11, 10.706], [9.491, 4.671, 15.295], [0.744, 7.982, 7.61], [3.233, 3.182, 7.819], [9.786, 8.64, 7.521], [1.076, 7.534, 9.142], [7.53, 5.58, 7.842], [8.826, 3.444, 6.627], [0.48, 1.343, 7.666], [0.002, 1.269, 6.106], [3.533, 9.895, 5.257], [1.907, 5.235, 10.197], [3.462, 3.5, 6.219], [7.404, 2.807, 6.156], [4.726, 8.61, 7.22], [8.807, 0.345, 8.667], [3.287, 2.171, 5.312], [1.581, 0.172, 19.191], [3.953, 1.818, 8.368], [9.89, 1.534, 12.983], [2.821, 0.724, 5.86], [3.012, 3.361, 11.726], [9.991, 2.781, 5.7], [6.576, 3.005, 13.493], [9.069, 2.975, 8.169], [1.356, 5.6, 14.194], [6.768, 6.92, 7.42], [9.789, 1.638, 8.726], [0.836, 6.633, 6.679], [9.319, 1.45, 14.499], [7.237, 9.408, 7.174], [7.894, 5.005, 15.412], [10.335, 1.749, 10.239], [0.352, 3.71, 11.792], [3.229, 7.18, 5.606], [1.272, 0.677, 5.345], [7.431, 4.999, 11.876], [6.989, 7.61, 13.919], [5.878, 8.583, 9.417], [1.06, 5.535, 20.726], [6.377, 5.596, 20.563], [9.555, 0.663, 18.798], [10.172, 5.386, 24.694], [2.114, 5.392, 24.733], [7.682, 3.644, 22.925], [2.616, 1.918, 19.496], [0.966, 0.136, 24.314], [1.115, 1.86, 20.923], [10.209, 3.635, 22.737], [2.116, 8.885, 24.733], [3.888, 9.1, 17.091], [4.916, 5.398, 24.675], [10.442, 0.117, 20.565], [3.547, 8.89, 23.199], [10.493, 3.629, 20.636], [2.626, 5.234, 19.456], [3.735, 8.856, 20.909], [4.918, 1.897, 24.677], [1.67, 6.708, 18.303], [10.208, 7.138, 22.737], [4.957, 7.142, 22.717], [1.198, 9.007, 17.277], [4.08, 0.202, 19.066], [8.8, 5.393, 23.221], [3.827, 5.36, 21.103], [8.799, 1.893, 23.221], [0.967, 7.138, 24.316], [7.685, 7.145, 22.926], [6.207, 0.146, 24.309], [4.916, 8.895, 24.673], [2.788, 9.024, 18.976], [0.968, 3.637, 24.316], [2.428, 0.138, 22.915], [4.956, 3.641, 22.721], [9.09, 1.848, 21.036], [7.502, 2.004, 17.129], [5.33, 4.091, 15.97], [6.209, 3.644, 24.308], [10.229, 0.544, 15.406], [6.906, 6.227, 17.688], [7.356, 5.395, 24.738], [3.891, 1.894, 21.098], [2.431, 3.641, 22.919], [10.172, 8.894, 24.693], [7.89, 1.969, 19.207], [9.014, 5.39, 21.078], [2.118, 1.887, 24.733], [5.243, 9.955, 14.944], [6.209, 7.145, 24.306], [6.431, 1.884, 20.786], [4.808, 7.029, 15.646], [5.188, 7.233, 20.677], [7.944, 5.309, 19.26], [3.357, 1.988, 14.704], [3.548, 1.89, 23.201], [7.359, 1.897, 24.743], [7.681, 0.147, 22.927], [5.351, 3.63, 20.622], [7.356, 8.896, 24.739], [3.547, 5.392, 23.201], [5.395, 0.092, 20.607], [2.428, 7.14, 22.914], [8.799, 8.896, 23.22], [9.408, 6.835, 18.841], [3.998, 3.599, 19.165], [4.928, 1.608, 16.742], [4.955, 0.143, 22.72], [10.176, 1.887, 24.69], [10.207, 0.134, 22.734], [10.278, 7.214, 20.653], [7.013, 3.124, 15.538], [1.79, 4.197, 14.84], [10.217, 5.111, 16.67], [9.342, 7.717, 15.979], [7.831, 7.496, 11.384], [0.281, 7.153, 17.043], [4.11, 6.89, 18.945], [7.374, 9.861, 12.457], [9.198, 3.68, 19.086], [2.093, 1.886, 17.328], [6.31, 8.8, 20.622], [3.636, 8.468, 15.087], [3.468, 7.474, 10.261], [6.114, 0.636, 13.344], [5.912, 0.048, 16.997], [4.964, 5.691, 17.335], [3.206, 3.168, 16.023], [0.482, 0.525, 17.249], [7.312, 7.14, 15.805], [10.21, 5.498, 14.109], [6.917, 8.98, 16.901], [6.694, 0.276, 18.925], [1.468, 3.606, 19.22], [7.708, 1.14, 14.712], [1.141, 8.56, 20.202], [3.046, 4.779, 17.194], [6.698, 3.685, 19.045]]}, "structure_after_r2SCAN": {"cell_angstrom": [10.5, 10.5, 30.0], "elements": "Si O O O O O Si O O O O O Si Si O Si O O O Si O O O Si O Si Si Si O O Si Si O Si Si Si O O O Si Si O Si O O Si O O O O O Si O Si O O O O Si O Si O Si O O O O O O O O O O O O O O O Hf Hf O O O O O Hf Hf Hf Hf O O O O O O O Hf O Hf Hf O Hf O Hf Hf O O O O O Hf O O O O O O Hf O O O Hf O O Hf Hf O Hf O O Hf O Hf Hf O Hf O O O O O O Hf Hf O O O O U O O O O O U O In U In U In In O O O O O O O O", "tags": "11011111001111111000010010000111011000100000100000101010101000101110011111122212122121211121221121222221222111211212211212111112221221221112221111111111111111111111111111", "positions_angstrom": [[10.1, 2.433, 11.638], [2.314, 5.613, 12.7], [5.498, 1.942, 7.826], [5.384, 8.246, 12.018], [8.504, 2.704, 11.597], [5.781, 6.205, 10.412], [2.403, 6.622, 9.457], [3.048, 9.376, 14.262], [8.62, 5.064, 6.726], [3.021, 6.167, 8.032], [4.627, 1.103, 12.37], [5.865, 3.024, 11.076], [5.082, 7.67, 10.514], [7.12, 3.432, 12.01], [9.719, 3.038, 15.069], [6.99, 8.342, 12.535], [2.248, 6.815, 15.16], [2.45, 4.68, 5.823], [6.457, 4.384, 8.055], [3.416, 8.642, 6.287], [3.221, 0.674, 7.466], [8.174, 5.833, 9.342], [1.993, 8.897, 7.083], [6.089, 3.212, 7.004], [9.659, 8.884, 21.135], [8.752, 9.887, 7.348], [2.376, 6.126, 6.517], [6.188, 8.374, 7.838], [5.011, 3.895, 6.0], [3.892, 1.598, 9.93], [2.06, 4.428, 11.586], [4.416, 2.269, 11.317], [9.232, 0.253, 6.049], [7.381, 6.104, 10.733], [9.898, 4.655, 15.308], [0.744, 7.982, 7.61], [3.233, 3.182, 7.819], [9.786, 8.64, 7.521], [1.091, 7.536, 9.146], [7.53, 5.58, 7.842], [8.826, 3.444, 6.627], [0.48, 1.343, 7.666], [0.002, 1.269, 6.106], [3.533, 9.895, 5.257], [2.011, 5.255, 10.21], [3.462, 3.5, 6.219], [7.404, 2.807, 6.156], [4.726, 8.61, 7.22], [8.807, 0.345, 8.667], [3.287, 2.171, 5.312], [2.048, 0.095, 19.111], [3.953, 1.818, 8.368], [10.298, 1.486, 12.948], [2.821, 0.724, 5.86], [3.281, 3.382, 11.688], [9.991, 2.781, 5.7], [6.725, 2.998, 13.542], [9.069, 2.975, 8.169], [1.794, 5.554, 14.218], [6.768, 6.92, 7.42], [9.789, 1.638, 8.726], [0.836, 6.633, 6.679], [9.728, 1.428, 14.458], [7.237, 9.408, 7.174], [8.301, 4.989, 15.385], [10.424, 1.77, 10.204], [0.62, 3.693, 11.814], [3.229, 7.18, 5.606], [1.272, 0.677, 5.345], [7.504, 4.981, 11.885], [6.89, 7.697, 14.019], [5.915, 8.569, 9.43], [1.508, 5.503, 20.755], [6.838, 5.539, 20.593], [9.982, 0.631, 18.835], [10.628, 5.326, 24.722], [2.571, 5.332, 24.761], [8.139, 3.584, 22.953], [3.05, 1.854, 19.496], [1.423, 0.076, 24.342], [1.569, 1.754, 20.912], [10.665, 3.576, 22.764], [2.572, 8.826, 24.761], [4.046, 8.976, 17.049], [5.372, 5.338, 24.703], [10.899, 0.028, 20.579], [4.003, 8.831, 23.226], [10.926, 3.552, 20.669], [3.047, 5.222, 19.479], [4.167, 8.744, 20.952], [5.374, 1.837, 24.704], [2.133, 6.856, 18.459], [10.665, 7.078, 22.765], [5.414, 7.083, 22.744], [1.26, 8.938, 17.278], [4.577, -0.008, 19.09], [9.256, 5.334, 23.249], [4.274, 5.294, 21.12], [9.255, 1.834, 23.249], [1.423, 7.079, 24.343], [8.141, 7.086, 22.953], [6.664, 0.086, 24.336], [5.373, 8.835, 24.7], [3.191, 8.871, 19.061], [1.424, 3.578, 24.344], [2.885, 0.078, 22.943], [5.413, 3.581, 22.748], [9.534, 1.824, 21.064], [7.792, 1.922, 17.123], [5.76, 3.97, 16.062], [6.665, 3.585, 24.336], [10.627, 0.536, 15.393], [7.393, 6.145, 17.717], [7.813, 5.336, 24.766], [4.339, 1.83, 21.082], [2.887, 3.581, 22.946], [10.628, 8.834, 24.721], [8.312, 1.917, 19.233], [9.476, 5.344, 21.098], [2.575, 1.827, 24.761], [5.559, 10.073, 15.096], [6.665, 7.086, 24.333], [6.88, 1.846, 20.818], [5.235, 6.893, 15.858], [5.659, 7.176, 20.724], [8.41, 5.255, 19.291], [3.958, 2.002, 14.794], [4.004, 1.83, 23.229], [7.816, 1.837, 24.771], [8.137, 0.087, 22.954], [5.786, 3.585, 20.644], [7.813, 8.837, 24.767], [4.003, 5.333, 23.229], [5.864, 0.029, 20.658], [2.884, 7.081, 22.942], [9.255, 8.836, 23.247], [9.884, 6.778, 18.855], [4.456, 3.58, 19.148], [5.135, 1.573, 17.083], [5.412, 0.084, 22.748], [10.633, 1.828, 24.717], [10.663, 0.074, 22.762], [10.738, 7.171, 20.684], [7.469, 3.076, 15.509], [2.262, 4.14, 14.832], [10.637, 5.051, 16.707], [9.682, 7.572, 15.985], [7.864, 7.464, 11.471], [0.685, 7.076, 17.054], [4.602, 6.826, 18.988], [7.466, 9.857, 12.499], [9.649, 3.622, 19.1], [2.429, 1.922, 17.322], [6.768, 8.751, 20.715], [4.182, 8.3, 15.064], [3.501, 7.512, 10.259], [6.296, 0.712, 13.41], [6.151, 0.015, 17.148], [5.459, 5.495, 17.512], [3.64, 3.166, 16.106], [0.846, 0.534, 17.253], [7.628, 7.119, 15.82], [10.65, 5.481, 14.159], [7.132, 8.931, 16.964], [7.144, 0.214, 18.987], [1.931, 3.556, 19.3], [8.111, 1.2, 14.615], [1.559, 8.626, 20.353], [3.408, 4.813, 17.242], [7.14, 3.644, 19.069]]}, "run_times": ["melt and quench of 2 cells with the learned potential PET-MAD, 64 runs (170 atoms): 2,720 to 5,560 s each on 4 vCPUs (AMD EPYC, Intel Xeon).", "r²SCAN relaxation, 128 runs (170 atoms): 458 to 3,159 s each on 16 vCPUs (AMD EPYC, Intel Xeon).", "HSE06 single point, 4 runs (170 atoms): 828 to 1,350 s each on 16 vCPUs (AMD EPYC, Intel Xeon)."]}